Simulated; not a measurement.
{"formula": "LiScCr2O8", "space_group": "I-4m2", "property": "electric field gradients and quadrupole couplings", "method": {"name": "r²SCAN", "program": "dft", "known_error": "In our tests on 74 crystals, 83 quadrupole couplings of various elements lay typically 10% from the measured ones, and within 25% four times in five, though small ones can be far off."}, "notes": ["The gradients are for atoms at rest. Vzz is the tensor's principal value of largest size. A coupling is the size of eQVzz/h, for the isotope's tabulated quadrupole moment Q (Stone, IAEA, INDC(NDS)-0833, 2021). A site's number counts its element's sites in the structure's order.", "The remaining notes are on the crystal's structure and ground state.", "The gap in r²SCAN is typically 20 to 30% too narrow, by our tests."], "values": {"sites": {"Li": {"Vzz_1e21_V_per_m2": 0.121, "asymmetry": 0.0, "isotope": "7Li", "quadrupole_coupling_size_MHz": 0.117, "highest_NQR_line_MHz": 0.059}, "Sc": {"Vzz_1e21_V_per_m2": 2.68, "asymmetry": 0.0, "Vzz_axis": "along c", "isotope": "45Sc", "quadrupole_coupling_size_MHz": 14.3, "highest_NQR_line_MHz": 3.06}, "Cr1": {"Vzz_1e21_V_per_m2": 0.52, "asymmetry": 0.0, "isotope": "53Cr", "quadrupole_coupling_size_MHz": 1.88, "highest_NQR_line_MHz": 0.939}, "Cr2": {"Vzz_1e21_V_per_m2": -2.09, "asymmetry": 0.0, "isotope": "53Cr", "quadrupole_coupling_size_MHz": 7.58, "highest_NQR_line_MHz": 3.79}, "O1": {"Vzz_1e21_V_per_m2": 4.15, "asymmetry": 0.02, "isotope": "17O", "quadrupole_coupling_size_MHz": 2.57, "highest_NQR_line_MHz": 0.771}, "O2": {"Vzz_1e21_V_per_m2": 3.21, "asymmetry": 0.79, "isotope": "17O", "quadrupole_coupling_size_MHz": 1.99, "highest_NQR_line_MHz": 0.543}}}, "structure": {"cell": {"a": 6.799, "c": 5.966}, "sites": [["Li", "2a", 0, 0, 0], ["Sc", "2c", 0, 0.5, 0.25], ["Cr", "2b", 0, 0, 0.5], ["Cr", "2d", 0, 0.5, 0.75], ["O", "8i", 0.1949, 0, 0.6605], ["O", "8i", 0.3129, 0, 0.0764]], "relaxed_in": "r²SCAN", "starting_structure": "a calculated one from the Alexandria database"}, "ground_state": {"method": "r²SCAN", "program": "dft", "energy_above_hull_meV_per_atom": 10, "magnetic_order": "none"}, "run_times": {"this_property": ["r²SCAN single point with electric field gradients (12 atoms, 256 k-points): 20 s on 4 vCPUs (Intel Xeon)."]}}